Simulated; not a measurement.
{"formula": "Ca3Ni2PdPt6", "space_group": "R-3m", "property": "magnetic moments under pressure", "method": {"name": "r²SCAN, from cells of slightly less and more volume with the shape and atoms relaxed, at 0 K", "program": "dft", "known_error": "In our tests of r²SCAN on three strongly magnetic metals, the net moment's fall with pressure was within 12% of the measured one in two of them, but three times too small in YFe₂, and in 29 crystals whose d ln m/d ln V was 1 or more, another meta-GGA found no magnetic order in half, and typically differed by a factor of two in the rest."}, "notes": ["The values leave out spin–orbit coupling.", "The remaining notes are on the crystal's structure and ground state.", "r²SCAN can give a metal moments that are too large, or that the real one lacks, and can choose the wrong order."], "values": {"log_moment_slope_with_log_volume": 2.47, "hydrostatic_bulk_modulus_GPa": 145}, "structure": {"cell": {"a": 5.357, "c": 25.433}, "sites": [["Ca", "3a", 0, 0, 0], ["Ca", "6c", 0, 0, 0.1399], ["Ni", "6c", 0, 0, 0.3329], ["Pd", "3b", 0, 0, 0.5], ["Pt", "18h", 0.1657, 0.8343, 0.2543]], "relaxed_in": "r²SCAN", "starting_structure": "a calculated one from the Open Quantum Materials Database"}, "ground_state": {"method": "r²SCAN", "program": "dft", "energy_above_hull_meV_per_atom": 30, "magnetic_order": "antiferromagnetic"}, "notes_on_the_results": {"notes": ["With 2% less and more volume (steps of 0.02 in ln V), and the shape and atoms relaxed, in the same magnetic order, the pressure changes by +3.06 and −2.76 GPa, which is a bulk modulus of 145 GPa. Each 1% of volume changes a by 0.31% and c by 0.38%.", "The integral of the spin density's size, which is 0.19 μB per atom, changes by −5.04% when squeezed and by +4.82% when stretched, so d ln m/d ln V is 2.47."]}, "run_times": {"this_property": ["r²SCAN relaxation in a fixed cell, 5 runs (24 atoms, 256 k-points, spin-polarised): from 37 s (1 step) to 2.5 min (4 steps) on 16 vCPUs (Intel Xeon), summing to 8.8 min."]}}